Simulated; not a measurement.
{"formula": "Sr2AgPtO6", "space_group": "P2_1/c", "property": "relaxed structure and formation energy", "method": {"name": "r²SCAN", "program": "our DFT code", "known_error": "On oxides and halides in our tests, it missed measured formation enthalpies by 0.07 eV per atom and volumes by 1% on average. Its competing phases and elements may have used any of our builds. Put on one zero, their energies agreed within 0.13 meV per atom in nine of ten, but about one magnetic run in fifty ended in another state."}, "notes": ["A learned potential took the relaxation's first steps, and DFT finished it. No distortion of lower symmetry was looked for, except any that an order of spins or orbitals brings, so the crystal may be unstable against one.", "The values with spin–orbit coupling rest on a further run, with no atom moved and the spins started along c. All the others leave it out. In our tests on six compounds, our DFT code and VASP differed by 0.01 eV per atom on average in the coupling's effect on the formation energy.", "The hull is built from a list of measured and predicted phases of these elements, in the same method. Most of those were relaxed by a learned potential and then loosely by DFT, which in a few left the potential's cell as it was.", "In our tests the cohesive energies of 22 transition metals missed by 0.4 eV per atom on average, and a compound carries its elements' errors in proportion.", "The states at the Fermi level are averaged over about 0.1 eV.", "A label such as O1 counts that element's sites, in the structure's order.", "The formation energy is relative to fcc Ag, fcc Sr (ferromagnetic in r²SCAN, unlike the real metal; the moments lower that metal by about 8 meV per Sr atom), fcc Pt and O₂ molecules.", "Our list of phases has no other structure of this formula, so none was compared.", "Without a U, r²SCAN can turn an insulating oxide or halide with moments into a metal.", "The magnetic orders were compared without spin–orbit coupling, which is strong on Pt, and can change which is lowest.", "r²SCAN can give a metal moments that are too large, or that the real one lacks, and can choose the wrong order."], "structure": {"cell": {"a": 5.681, "b": 5.89, "c": 9.822, "beta": 125.38}, "sites": [["Ag", "2a", 0, 0, 0], ["Sr", "4e", 0.2376, 0.0562, 0.7508], ["Pt", "2d", 0.5, 0, 0.5], ["O", "4e", 0.1758, 0.1866, 0.4562], ["O", "4e", 0.2689, 0.7206, 0.4512], ["O", "4e", 0.3544, 0.0289, 0.2644]], "relaxed_in": "r²SCAN", "before_relaxation": {"source": "a calculated one from the Alexandria database", "space_group": "P2_1/c", "cell": {"a": 5.813, "b": 6.134, "c": 9.771, "beta": 126.14}, "sites": [["Ag", "2a", 0, 0, 0], ["Sr", "4e", 0.2362, 0.0644, 0.7506], ["Pt", "2d", 0.5, 0, 0.5], ["O", "4e", 0.1737, 0.1751, 0.4551], ["O", "4e", 0.275, 0.7253, 0.4452], ["O", "4e", 0.3607, 0.0398, 0.2589]]}}, "values": {"formation_energy_eV_per_atom": -1.485, "energy_above_hull_meV_per_atom": 80, "cohesive_energy_eV_per_atom": 4.4, "band_gap_eV": 0.0, "states_at_fermi_level_per_eV_per_atom": 0.44, "unenhanced_sommerfeld_coefficient_mJ_per_K2_per_mol_of_atoms": 1.03, "density_g_per_cm3": 7.12, "volume_Å3_per_atom": 13.4, "magnetic_order": "ferromagnetic", "kind_of_order_is_decided_in_this_method": true, "net_moment_μB_per_formula_unit": 3.0, "formation_energy_with_spin_orbit_eV_per_atom": -1.503, "band_gap_with_spin_orbit_eV": 0.0, "states_at_fermi_level_with_spin_orbit_per_eV_per_atom": 0.36, "dimensions_of_bonding": 3, "is_polar": false, "nearest_neighbours_Å": {"Pt–O": 1.96, "Ag–O": 2.18, "Sr–O": 2.46}, "neighbours": {"Ag": "6 O (2 at 2.18 and 4 at 2.26 Å) [AgO₆ octahedron]", "Sr": "8 O at 2.46 to 2.81 Å [1 more O at 3.32 Å]", "Pt": "6 O (2 at 1.96, 2 at 1.97 and 2 at 1.98 Å) [PtO₆ octahedron]", "O1": "1 Pt at 1.97 Å, 1 Ag at 2.26 Å and 3 Sr (1 at 2.48, 1 at 2.70 and 1 at 2.81 Å)", "O2": "1 Pt at 1.98 Å, 1 Ag at 2.26 Å and 3 Sr (1 at 2.48, 1 at 2.71 and 1 at 2.80 Å)", "O3": "1 Pt at 1.96 Å, 1 Ag at 2.18 Å (Pt–O–Ag 150°) and 2 Sr at 2.46 and 2.52 Å"}, "shortest_distances_of_other_pairs_Å": {"Sr–Pt": 3.29, "Ag–Sr": 3.3, "Sr–Sr": 3.99}, "lowest_mixture_of_other_formulas": [{"formula": "Sr2Pt3O9", "space_group": "I23", "share_of_atoms": 0.382, "formation_energy_eV_per_atom": -1.404, "structure_is_by_analogy": true}, {"formula": "SrAg2O4", "space_group": "I4_1/a", "share_of_atoms": 0.35, "formation_energy_eV_per_atom": -1.11, "structure_is_by_analogy": true}, {"formula": "Sr4PtO6", "space_group": "R-3c", "share_of_atoms": 0.2, "formation_energy_eV_per_atom": -2.488, "structure_is_from": "the Materials Project"}, {"formula": "SrO2", "space_group": "C2/c", "share_of_atoms": 0.068, "formation_energy_eV_per_atom": -2.097, "structure_is_from": "OQMD"}], "energy_above_that_mixture_meV_per_atom": 80}, "notes_on_the_results": {"notes": ["Through its 6 O, Ag shares faces with 2 Sr, edges with 4 Sr, and corners with 2 Sr and 6 Pt. Through its 8 O, Sr shares faces with 1 Ag and 1 Pt, edges with 2 Ag, 4 Sr and 2 Pt, and corners with 1 Ag, 6 Sr and 1 Pt. Through its 6 O, Pt shares faces with 2 Sr, edges with 4 Sr, and corners with 6 Ag and 2 Sr.", "The SrO₂ in the mixture lies 9 meV per atom below a measured form, which is in space group I4/mmm (COD 1010114)."]}, "run_times": {"relaxation_and_ground_state": ["The learned potential PET-MAD, first guess at the structure, which DFT may not use (20 atoms): 18 s on 4 vCPUs (AMD EPYC).", "Our DFT code, r²SCAN single point, 2 runs (20 atoms): 22 s (96 k-points, light settings) and 26 s (36 k-points, spin-polarised) on 4 vCPUs (AMD EPYC).", "Our DFT code, r²SCAN single point, 33 runs (spin-polarised): from 11 s (20 atoms, 96 k-points, light settings) to 2.6 min (40 atoms, 160 k-points) on 16 vCPUs, summing to 19 min.", "Our DFT code, r²SCAN relaxation, 4 runs (spin-polarised): from 41 s (20 atoms, 150 k-points, 7 steps) to 2.1 min (40 atoms, 75 k-points, 9 steps) on 16 vCPUs (AMD EPYC), summing to 6.5 min.", "Our DFT code, r²SCAN single point with band energies, 2 runs (20 atoms, 350 k-points, spin-polarised): 36 s (bands at 226 k-points) and 39 s (bands at 10 k-points) on 16 vCPUs (AMD EPYC).", "Our DFT code, r²SCAN single point with density of states (20 atoms, 80 k-points, 640-point k-mesh for the density of states, spin-polarised): 23 s on 16 vCPUs (AMD EPYC).", "Our DFT code, r²SCAN+SOC single point with density of states (20 atoms, 80 k-points, 640-point k-mesh for the density of states): 2.2 min on 16 vCPUs (AMD EPYC).", "Together these used 7.8 vCPU-hours."]}}